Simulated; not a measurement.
{"material": "amorphous Sc₂₈Al₂₅Hf₂₅Sr₂₂ oxynitride with 25% N", "family": "amorphous high-κ oxides", "design": {"base": "Hf", "second": "Sr", "second_percent": 22, "third": "Al", "third_percent": 25, "fourth": "Sc", "fourth_percent": 28, "nitrogen": 25}, "nominal_atomic_percent": {"Al": 10.65, "Hf": 10.65, "N": 14.35, "O": 43.04, "Sc": 11.93, "Sr": 9.37}, "method": "One cell of this glass, which learned potentials quenched from the melt and DFT then relaxed. One cell's values scatter about the glass's. Springs kept the hot anions from pairing. So fast a quench leaves more disorder than a real glass has, and the composition may really crystallise or unmix. VASP then calculated the cells in r²SCAN+rVV10 at one k-point, without spin. A cell counts as relaxed if no force is over 0.15 eV/Å. A learned potential proposes how the ions follow a strain or a field, and directions in which it slides are pinned. That can leave one cell's modulus a fifth too high. The moduli are Voigt's averages, an upper bound. Neighbours are counted within 1.32 times the cation's usual distance to its three nearest anions, and their means are over the cations. The mean bond length averages each kind of bond's median. The formation energy is from the elements' crystals and molecules, whose runs had their own cutoff and k-meshes, with no correction. The electrons' responses are plain r²SCAN's. The spectrum is of independent electrons on a finer mesh, with the empty bands raised by HSE06's shift. Tauc's line is fitted where α is 30,000 to 200,000 per cm, and no gap is given where it ends well below the cells' lowest transitions. The index is at 633 nm, from ε∞ in a finite field, with that spectrum's dispersion.", "check_against_measurements": {"summary": "Against measurements on dense films and bulk glasses of oxides and oxynitrides, this method's mean error, and its root-mean-square error in a change, were: density 1% low and 5% (45 cases); Young's modulus 18% low and 21% (29 cases); index 1% high and 3% (34 cases); dielectric constant κ 3% low and 37% (76 cases); Tauc gap 13% low and 23% (31 cases, and 1 with no value). Over amorphous materials of all sorts, they were 1% high and 2% for 50 bond lengths, and 1% high and 13% for 53 coordination numbers. No formation energy or thermal conductivity was compared.", "properties": {"density": {"bar": "met", "least_change_taken_as_resolved": "12%"}, "Young's modulus": {"bar": "missed, with an error in a change of 21% (23% among films), against a bar of 11% and 64% for predicting no change", "least_change_taken_as_resolved": "26%"}, "refractive index": {"bar": "missed, with an error in a change of 4.1% among films, against a bar of 3.5% and 19% for predicting no change", "least_change_taken_as_resolved": "7%"}, "dielectric constant κ": {"bar": "missed, with an error in a change of 37% (45% among films), against a bar of 15% and 90% for predicting no change", "least_change_taken_as_resolved": "57%"}, "Tauc gap": {"bar": "missed, with an error in a change of 23%, against a bar of 9% and 39% for predicting no change", "least_change_taken_as_resolved": "26%"}, "mean bond length": {"bar": "missed, with an error in a change of 2.7% among films, against a bar of 2% and 22% for predicting no change", "least_change_taken_as_resolved": "4%"}, "mean coordination number": {"bar": "missed, with an error in a change of 13% (15% among films), against a bar of 10% and 69% for predicting no change", "least_change_taken_as_resolved": "17%"}}}, "atoms_in_the_cell": {"Al": 11, "Hf": 10, "N": 14, "O": 44, "Sc": 13, "Sr": 9}, "density_g_per_cm3": 5.143, "youngs_modulus_gpa": 106.462, "mean_coordination": 5.256, "mean_bond_length_angstrom": 2.168, "formation_energy_ev_per_atom": -2.995, "static_dielectric_constant": 15.248, "refractive_index": 2.033, "tauc_gap_ev": 3.959, "bulk_modulus_gpa": 102.134, "shear_modulus_gpa": 40.136, "electronic_dielectric_constant": 3.96, "hse06_gap_between_levels_at_gamma_ev": 3.738, "failures": [], "structure_from_the_learned_potential": {"cubic_cell_side_angstrom": 11.183, "positions_angstrom": {"Al": [[2.82, 9.106, 1.068], [2.87, 5.446, 7.606], [8.738, 5.532, 1.017], [0.229, 6.189, 2.249], [1.49, 8.443, 3.536], [3.18, 1.872, 4.644], [0.986, 2.783, 10.651], [7.118, 6.479, 10.56], [7.058, 8.131, 6.257], [3.798, 10.344, 8.036], [7.556, 1.503, 3.609]], "Hf": [[8.791, 4.08, 9.849], [1.457, 10.925, 5.845], [5.503, 9.453, 0.232], [11.007, 9.085, 0.702], [2.148, 8.12, 7.058], [4.24, 3.857, 10.049], [9.899, 1.679, 5.171], [5.165, 3.631, 4.165], [4.468, 6.86, 1.881], [10.409, 8.787, 5.96]], "N": [[1.941, 10.254, 7.777], [9.349, 1.134, 3.104], [5.073, 2.588, 0.212], [6.385, 4.836, 9.997], [3.001, 8.013, 2.624], [8.968, 6.145, 10.49], [1.519, 8.936, 5.305], [3.813, 10.684, 1.395], [7.925, 1.802, 5.444], [3.508, 2.277, 2.819], [0.804, 9.878, 2.37], [10.647, 10.844, 5.518], [6.49, 8.121, 10.176], [6.051, 4.518, 5.698]], "O": [[0.215, 7.671, 7.464], [6.978, 7.048, 4.862], [1.982, 1.748, 6.151], [5.742, 8.453, 2.033], [4.287, 5.063, 0.876], [1.189, 2.048, 1.064], [3.034, 6.414, 6.127], [9.292, 9.619, 1.584], [6.364, 0.292, 3.199], [1.636, 9.547, 10.961], [10.505, 3.51, 4.613], [0.574, 6.956, 3.746], [7.036, 6.088, 1.252], [9.693, 5.705, 2.435], [6.649, 2.953, 2.851], [4.102, 8.759, 7.327], [4.726, 5.581, 3.518], [10.355, 10.172, 10.222], [8.466, 4.315, 7.834], [8.333, 2.112, 9.716], [4.932, 1.715, 5.166], [8.426, 3.776, 0.787], [1.229, 4.735, 2.296], [6.576, 11.119, 0.343], [8.674, 8.402, 6.901], [2.759, 6.814, 8.733], [2.28, 3.986, 10.675], [0.967, 1.532, 9.437], [4.651, 0.44, 7.284], [6.095, 6.984, 7.361], [4.537, 9.961, 9.591], [3.62, 2.347, 8.887], [10.765, 3.781, 10.282], [6.338, 9.613, 5.674], [1.396, 4.509, 7.58], [0.274, 7.156, 0.781], [10.293, 2.103, 7.167], [2.621, 0.188, 4.221], [3.921, 7.967, 0.12], [4.337, 4.645, 8.02], [6.246, 2.706, 7.78], [7.519, 0.153, 7.834], [9.646, 8.633, 4.209], [3.37, 3.615, 5.252]], "Sc": [[0.977, 10.738, 9.514], [10.138, 10.382, 3.305], [5.18, 1.118, 1.707], [5.161, 6.278, 5.453], [2.783, 3.72, 1.537], [6.382, 0.331, 6.175], [2.218, 0.554, 2.176], [4.752, 7.798, 9.004], [8.238, 2.046, 7.685], [4.388, 2.615, 7.059], [6.443, 4.784, 7.845], [6.309, 4.032, 0.94], [0.954, 2.572, 7.686]], "Sr": [[8.802, 0.691, 0.474], [10.453, 3.211, 2.211], [8.356, 9.357, 9.041], [5.8, 1.044, 9.506], [4.659, 9.809, 3.851], [8.471, 4.851, 5.205], [0.433, 6.111, 9.64], [1.378, 4.94, 4.887], [7.908, 7.913, 2.807]]}}, "structure_relaxed_by_dft": {"cubic_cell_side_angstrom": 11.203, "positions_angstrom": {"Al": [[2.827, 9.11, 1.068], [2.887, 5.456, 7.611], [8.744, 5.54, 1.026], [0.226, 6.203, 2.261], [1.5, 8.454, 3.549], [3.193, 1.873, 4.638], [0.994, 2.781, 10.662], [7.13, 6.484, 10.573], [7.072, 8.148, 6.27], [3.805, 10.356, 8.053], [7.573, 1.504, 3.622]], "Hf": [[8.8, 4.079, 9.875], [1.484, 10.948, 5.856], [5.505, 9.468, 0.235], [11.04, 9.11, 0.703], [2.154, 8.133, 7.071], [4.245, 3.885, 10.074], [9.913, 1.685, 5.181], [5.201, 3.633, 4.191], [4.481, 6.863, 1.875], [10.433, 8.825, 5.97]], "N": [[1.948, 10.26, 7.791], [9.367, 1.142, 3.108], [5.078, 2.602, 0.224], [6.374, 4.84, 10.018], [3.012, 8.022, 2.625], [8.977, 6.134, 10.516], [1.53, 8.957, 5.319], [3.824, 10.696, 1.39], [7.928, 1.804, 5.459], [3.517, 2.265, 2.807], [0.814, 9.895, 2.383], [10.683, 10.878, 5.514], [6.498, 8.133, 10.191], [6.08, 4.543, 5.714]], "O": [[0.213, 7.69, 7.464], [7.006, 7.068, 4.871], [2.009, 1.758, 6.172], [5.754, 8.462, 2.036], [4.27, 5.071, 0.864], [1.19, 2.048, 1.059], [3.063, 6.423, 6.132], [9.317, 9.631, 1.588], [6.387, 0.287, 3.208], [1.651, 9.571, 10.984], [10.542, 3.519, 4.633], [0.575, 6.973, 3.758], [7.038, 6.096, 1.253], [9.713, 5.716, 2.436], [6.637, 2.923, 2.839], [4.107, 8.774, 7.342], [4.751, 5.574, 3.511], [10.382, 10.201, 10.246], [8.463, 4.309, 7.862], [8.319, 2.117, 9.746], [4.942, 1.716, 5.176], [8.436, 3.785, 0.794], [1.236, 4.75, 2.299], [6.565, 11.142, 0.345], [8.688, 8.429, 6.909], [2.775, 6.818, 8.745], [2.27, 3.999, 10.692], [0.962, 1.537, 9.442], [4.647, 0.444, 7.307], [6.104, 6.995, 7.366], [4.547, 9.974, 9.608], [3.628, 2.358, 8.923], [10.783, 3.771, 10.292], [6.333, 9.624, 5.69], [1.409, 4.519, 7.582], [0.282, 7.18, 0.797], [10.303, 2.103, 7.18], [2.627, 0.195, 4.22], [3.927, 7.977, 0.119], [4.341, 4.638, 8.031], [6.248, 2.702, 7.773], [7.513, 0.155, 7.853], [9.657, 8.655, 4.222], [3.392, 3.622, 5.23]], "Sc": [[0.987, 10.762, 9.534], [10.145, 10.4, 3.307], [5.198, 1.133, 1.714], [5.178, 6.298, 5.454], [2.78, 3.718, 1.537], [6.378, 0.332, 6.187], [2.228, 0.551, 2.171], [4.757, 7.821, 9.022], [8.236, 2.047, 7.701], [4.373, 2.602, 7.077], [6.436, 4.785, 7.855], [6.312, 4.045, 0.949], [0.946, 2.584, 7.692]], "Sr": [[8.792, 0.693, 0.48], [10.472, 3.224, 2.221], [8.366, 9.394, 9.053], [5.79, 1.054, 9.524], [4.682, 9.828, 3.849], [8.539, 4.921, 5.291], [0.449, 6.104, 9.669], [1.41, 4.951, 4.884], [7.918, 7.924, 2.808]]}}, "run_times": ["melt and quench on the learned potential PET-MAD-S 1.6 (with VASP's single points, to correct its pressure), 6 runs (99 to 103 atoms): 6,937 to 10,936 s each on 4 vCPUs (AMD EPYC).", "r²SCAN+rVV10 relaxation in VASP, 6 runs (99 to 103 atoms): 539 to 1,393 s each on 16 vCPUs (AMD EPYC, Intel Xeon).", "r²SCAN response to a field in VASP, 4 runs (99 to 103 atoms): 1,014 to 4,088 s each on 16 vCPUs (AMD EPYC, Intel Xeon).", "r²SCAN+rVV10 force constants in VASP, 4 runs (99 to 103 atoms): 570 to 2,225 s each on 16 vCPUs (AMD EPYC).", "r²SCAN+rVV10 elastic constants in VASP, 6 runs (99 to 103 atoms): 1,191 to 1,968 s each on 16 vCPUs (AMD EPYC, Intel Xeon).", "HSE06 levels in VASP, 4 runs (99 to 103 atoms): 224 to 359 s each on 16 vCPUs (AMD EPYC, Intel Xeon).", "r²SCAN optical spectrum in VASP, 4 runs (99 to 103 atoms): 589 to 909 s each on 16 vCPUs (AMD EPYC, Intel Xeon)."]}